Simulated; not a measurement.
{"material": "amorphous Nb₀.₇Ga₀.₃O₂.₂ on GaN", "family": "amorphous insulators on GaN and silicon carbide", "design": {"channel": "GaN", "host": "Nb", "guest": "Ga", "share": 0.3, "nitrogen": 0}, "what": "one periodic stack of amorphous Nb₀.₇Ga₀.₃O₂.₂ and GaN(0001), with two interfaces", "formula": "Ga130Nb24H18N120O84", "method": "Quenched from the melt with the learned potential PET-MAD, and partly relaxed in r²SCAN with the channel's inner planes held. The barriers use this stack's line-up, HSE06 edges for the channel, and dielectric-dependent PBE0 edges for the vibrating glass. The channel is two mirrored halves, whose backs are capped with hydrogen and face each other across a gap.", "check_against_measurements": {"summary": "Barriers for holes were compared with 18 photoemission values from three groups, mostly of simple oxides on GaN. A change of insulator within one group's values was 0.63 eV off, against 1.03 eV for predicting no change, but among the metal oxides alone it was hardly better than predicting no change. Barriers for electrons failed the same check (1.6 eV off, no better than no change), and oxynitrides, the interface's own dipole and the other properties are unchecked.", "properties": {"barrier for holes": {"bar": "missed, with an error in a change of 0.63 eV, where 0.5 was allowed and predicting no change gives 1.03", "least_change_taken_as_resolved": "0.65 eV"}}, "failed": {"barrier for electrons": "an error in a change of 1.63 eV, against a bar of 0.50 and 1.60 for predicting no change"}}, "known_limit": "Against 12 measured cases on GaN and SiC, ten of this method's conduction edges were within about 0.8 eV, as often high as low. MgO's was about 3 eV too low, and that of an oxide of Al and Ti 1.5 eV too high. So a change in the barrier for electrons between insulators was no better than predicting none.", "caveats": ["By our own rule, a cell is partly crystallised if its cations' strongest Bragg peak is over half a perfect crystal's. Glassy ones have 0.15 to 0.4 of it, and some lie between.", "The hybrid's gaps of these glasses can miss those of real films by about 2 eV either way. Silica's is 9.9 eV against a measured 8.9 (Afanas'ev and Stesmans, 2000), and MgO's barriers on GaN are 2.3 eV for holes and 0.1 for electrons, against a measured 1.2 and 2.8 (Supardan and colleagues, 2019)."], "quench_ps": 14.1, "partly_crystallised": false, "strongest_bragg_peak_of_the_cations": 0.258, "barriers_ev": {"electrons": 1.161, "holes": 1.351}, "r2scan_gap_at_one_k_point_ev": 1.954, "largest_force_left_ev_angstrom": 0.065, "structure_from_learned_potential": {"lattice_angstrom": [[9.567, 5.524, 0.0], [-9.567, 5.524, 0.0], [0.0, 0.0, 50.426]], "sites_fractional": [["Ga", 0.0021, 0.5093, 0.5574], ["Ga", 0.1681, 0.8403, 0.5553], ["Ga", 0.0039, 0.0058, 0.5576], ["Ga", 0.1695, 0.3409, 0.5575], ["Ga", 0.3346, 0.6758, 0.5563], ["Ga", 0.3343, 0.1711, 0.556], ["Ga", 0.5034, 0.5024, 0.557], ["Ga", 0.6604, 0.8312, 0.5603], ["Ga", 0.4978, 0.0026, 0.5547], ["Ga", 0.6691, 0.3395, 0.5571], ["Ga", 0.8358, 0.6708, 0.5559], ["Ga", 0.8336, 0.1694, 0.5505], ["N", 0.1673, 0.6724, 0.5428], ["N", 0.3331, 0.0057, 0.5422], ["N", 0.1669, 0.1747, 0.5438], ["N", 0.3373, 0.5066, 0.5446], ["N", 0.5031, 0.8378, 0.5434], ["N", 0.5015, 0.3355, 0.5435], ["N", 0.6684, 0.6719, 0.5444], ["N", 0.831, 0.9994, 0.5457], ["N", 0.6677, 0.1715, 0.5437], ["N", 0.8357, 0.5034, 0.5432], ["N", 0.9996, 0.8393, 0.5433], ["N", 0.0004, 0.3386, 0.5442], ["Ga", 0.1669, 0.6675, 0.5048], ["Ga", 0.3326, 0.0005, 0.5044], ["Ga", 0.1667, 0.1678, 0.5053], ["Ga", 0.3345, 0.5012, 0.5056], ["Ga", 0.5007, 0.8332, 0.5052], ["Ga", 0.5001, 0.3337, 0.5052], ["Ga", 0.6668, 0.6675, 0.5057], ["Ga", 0.8325, 0.9971, 0.5054], ["Ga", 0.6653, 0.1676, 0.5044], ["Ga", 0.834, 0.5005, 0.5051], ["Ga", 0.9999, 0.8338, 0.505], ["Ga", 0.002, 0.3361, 0.5047], ["N", 0.0, 0.5, 0.4922], ["N", 0.1667, 0.8333, 0.4922], ["N", 0.0, 0.0, 0.4922], ["N", 0.1667, 0.3333, 0.4922], ["N", 0.3333, 0.6667, 0.4922], ["N", 0.3333, 0.1667, 0.4922], ["N", 0.5, 0.5, 0.4922], ["N", 0.6667, 0.8333, 0.4922], ["N", 0.5, 0.0, 0.4922], ["N", 0.6667, 0.3333, 0.4922], ["N", 0.8333, 0.6667, 0.4922], ["N", 0.8333, 0.1667, 0.4922], ["Ga", 0.0, 0.5, 0.4534], ["Ga", 0.1667, 0.8333, 0.4534], ["Ga", 0.0, 0.0, 0.4534], ["Ga", 0.1667, 0.3333, 0.4534], ["Ga", 0.3333, 0.6667, 0.4534], ["Ga", 0.3333, 0.1667, 0.4534], ["Ga", 0.5, 0.5, 0.4534], ["Ga", 0.6667, 0.8333, 0.4534], ["Ga", 0.5, 0.0, 0.4534], ["Ga", 0.6667, 0.3333, 0.4534], ["Ga", 0.8333, 0.6667, 0.4534], ["Ga", 0.8333, 0.1667, 0.4534], ["N", 0.1667, 0.6667, 0.4407], ["N", 0.3333, 1.0, 0.4407], ["N", 0.1667, 0.1667, 0.4407], ["N", 0.3333, 0.5, 0.4407], ["N", 0.5, 0.8333, 0.4407], ["N", 0.5, 0.3333, 0.4407], ["N", 0.6667, 0.6667, 0.4407], ["N", 0.8333, 1.0, 0.4407], ["N", 0.6667, 0.1667, 0.4407], ["N", 0.8333, 0.5, 0.4407], ["N", 0.0, 0.8333, 0.4407], ["N", 1.0, 0.3333, 0.4407], ["Ga", 0.1667, 0.6667, 0.4019], ["Ga", 0.3333, 1.0, 0.4019], ["Ga", 0.1667, 0.1667, 0.4019], ["Ga", 0.3333, 0.5, 0.4019], ["Ga", 0.5, 0.8333, 0.4019], ["Ga", 0.5, 0.3333, 0.4019], ["Ga", 0.6667, 0.6667, 0.4019], ["Ga", 0.8333, 1.0, 0.4019], ["Ga", 0.6667, 0.1667, 0.4019], ["Ga", 0.8333, 0.5, 0.4019], ["Ga", 0.0, 0.8333, 0.4019], ["Ga", 1.0, 0.3333, 0.4019], ["N", 0.0, 0.5, 0.3892], ["N", 0.1667, 0.8333, 0.3892], ["N", 0.0, 0.0, 0.3892], ["N", 0.1667, 0.3333, 0.3892], ["N", 0.3333, 0.6667, 0.3892], ["N", 0.3333, 0.1667, 0.3892], ["N", 0.5, 0.5, 0.3892], ["N", 0.6667, 0.8333, 0.3892], ["N", 0.5, 0.0, 0.3892], ["N", 0.6667, 0.3333, 0.3892], ["N", 0.8333, 0.6667, 0.3892], ["N", 0.8333, 0.1667, 0.3892], ["Ga", 0.0, 0.5, 0.3504], ["Ga", 0.1667, 0.8333, 0.3504], ["Ga", 0.0, 0.0, 0.3504], ["Ga", 0.1667, 0.3333, 0.3504], ["Ga", 0.3333, 0.6667, 0.3504], ["Ga", 0.3333, 0.1667, 0.3504], ["Ga", 0.5, 0.5, 0.3504], ["Ga", 0.6667, 0.8333, 0.3504], ["Ga", 0.5, 0.0, 0.3504], ["Ga", 0.6667, 0.3333, 0.3504], ["Ga", 0.8333, 0.6667, 0.3504], ["Ga", 0.8333, 0.1667, 0.3504], ["N", 0.1667, 0.6667, 0.3377], ["N", 0.3333, 1.0, 0.3377], ["N", 0.1667, 0.1667, 0.3377], ["N", 0.3333, 0.5, 0.3377], ["N", 0.5, 0.8333, 0.3377], ["N", 0.5, 0.3333, 0.3377], ["N", 0.6667, 0.6667, 0.3377], ["N", 0.8333, 1.0, 0.3377], ["N", 0.6667, 0.1667, 0.3377], ["N", 0.8333, 0.5, 0.3377], ["N", 0.0, 0.8333, 0.3377], ["N", 1.0, 0.3333, 0.3377], ["H", 0.3333, 1.0, 0.3175], ["H", 0.1667, 0.1667, 0.3175], ["H", 0.3333, 0.5, 0.3175], ["H", 0.5, 0.8333, 0.3175], ["H", 0.6667, 0.6667, 0.3175], ["H", 0.6667, 0.1667, 0.3175], ["H", 0.8333, 0.5, 0.3175], ["H", 0.0, 0.8333, 0.3175], ["H", 1.0, 0.3333, 0.3175], ["Ga", 0.9938, 0.4954, 0.9984], ["Ga", 0.168, 0.833, 0.0018], ["Ga", 0.0014, 0.0013, 0.0021], ["Ga", 0.1642, 0.333, 0.002], ["Ga", 0.3345, 0.6683, 0.0012], ["Ga", 0.3359, 0.166, 0.0008], ["Ga", 0.4994, 0.4988, 0.9991], ["Ga", 0.6686, 0.8326, 1.0], ["Ga", 0.4994, 0.0014, 0.0007], ["Ga", 0.665, 0.3314, 0.9997], ["Ga", 0.8338, 0.6674, 0.9989], ["Ga", 0.8313, 0.1629, 0.0016], ["N", 0.163, 0.6614, 0.0116], ["N", 0.3329, 0.9982, 0.0138], ["N", 0.1698, 0.1688, 0.0129], ["N", 0.3341, 0.501, 0.0129], ["N", 0.4999, 0.8341, 0.013], ["N", 0.5013, 0.3353, 0.0127], ["N", 0.6663, 0.6638, 0.0119], ["N", 0.8343, 0.9991, 0.0134], ["N", 0.6659, 0.1659, 0.0134], ["N", 0.8311, 0.5002, 0.0119], ["N", 0.9995, 0.8321, 0.0135], ["N", 0.9973, 0.3325, 0.013], ["Ga", 0.1657, 0.6652, 0.0512], ["Ga", 0.3336, 0.9998, 0.052], ["Ga", 0.1676, 0.167, 0.0518], ["Ga", 0.3344, 0.5005, 0.0516], ["Ga", 0.5004, 0.8338, 0.0515], ["Ga", 0.5008, 0.3342, 0.0513], ["Ga", 0.6669, 0.666, 0.0509], ["Ga", 0.8331, 0.9997, 0.0519], ["Ga", 0.6664, 0.1667, 0.0517], ["Ga", 0.8331, 0.5003, 0.0509], ["Ga", 0.9993, 0.8324, 0.0518], ["Ga", 0.9995, 0.3338, 0.0517], ["N", 0.0, 0.5, 0.0642], ["N", 0.1667, 0.8333, 0.0642], ["N", 0.0, 0.0, 0.0642], ["N", 0.1667, 0.3333, 0.0642], ["N", 0.3333, 0.6667, 0.0642], ["N", 0.3333, 0.1667, 0.0642], ["N", 0.5, 0.5, 0.0642], ["N", 0.6667, 0.8333, 0.0642], ["N", 0.5, 0.0, 0.0642], ["N", 0.6667, 0.3333, 0.0642], ["N", 0.8333, 0.6667, 0.0642], ["N", 0.8333, 0.1667, 0.0642], ["Ga", 0.0, 0.5, 0.103], ["Ga", 0.1667, 0.8333, 0.103], ["Ga", 0.0, 0.0, 0.103], ["Ga", 0.1667, 0.3333, 0.103], ["Ga", 0.3333, 0.6667, 0.103], ["Ga", 0.3333, 0.1667, 0.103], ["Ga", 0.5, 0.5, 0.103], ["Ga", 0.6667, 0.8333, 0.103], ["Ga", 0.5, 0.0, 0.103], ["Ga", 0.6667, 0.3333, 0.103], ["Ga", 0.8333, 0.6667, 0.103], ["Ga", 0.8333, 0.1667, 0.103], ["N", 0.1667, 0.6667, 0.1157], ["N", 0.3333, 1.0, 0.1157], ["N", 0.1667, 0.1667, 0.1157], ["N", 0.3333, 0.5, 0.1157], ["N", 0.5, 0.8333, 0.1157], ["N", 0.5, 0.3333, 0.1157], ["N", 0.6667, 0.6667, 0.1157], ["N", 0.8333, 1.0, 0.1157], ["N", 0.6667, 0.1667, 0.1157], ["N", 0.8333, 0.5, 0.1157], ["N", 0.0, 0.8333, 0.1157], ["N", 1.0, 0.3333, 0.1157], ["Ga", 0.1667, 0.6667, 0.1545], ["Ga", 0.3333, 1.0, 0.1545], ["Ga", 0.1667, 0.1667, 0.1545], ["Ga", 0.3333, 0.5, 0.1545], ["Ga", 0.5, 0.8333, 0.1545], ["Ga", 0.5, 0.3333, 0.1545], ["Ga", 0.6667, 0.6667, 0.1545], ["Ga", 0.8333, 1.0, 0.1545], ["Ga", 0.6667, 0.1667, 0.1545], ["Ga", 0.8333, 0.5, 0.1545], ["Ga", 0.0, 0.8333, 0.1545], ["Ga", 1.0, 0.3333, 0.1545], ["N", 0.0, 0.5, 0.1672], ["N", 0.1667, 0.8333, 0.1672], ["N", 0.0, 0.0, 0.1672], ["N", 0.1667, 0.3333, 0.1672], ["N", 0.3333, 0.6667, 0.1672], ["N", 0.3333, 0.1667, 0.1672], ["N", 0.5, 0.5, 0.1672], ["N", 0.6667, 0.8333, 0.1672], ["N", 0.5, 0.0, 0.1672], ["N", 0.6667, 0.3333, 0.1672], ["N", 0.8333, 0.6667, 0.1672], ["N", 0.8333, 0.1667, 0.1672], ["Ga", 0.0, 0.5, 0.206], ["Ga", 0.1667, 0.8333, 0.206], ["Ga", 0.0, 0.0, 0.206], ["Ga", 0.1667, 0.3333, 0.206], ["Ga", 0.3333, 0.6667, 0.206], ["Ga", 0.3333, 0.1667, 0.206], ["Ga", 0.5, 0.5, 0.206], ["Ga", 0.6667, 0.8333, 0.206], ["Ga", 0.5, 0.0, 0.206], ["Ga", 0.6667, 0.3333, 0.206], ["Ga", 0.8333, 0.6667, 0.206], ["Ga", 0.8333, 0.1667, 0.206], ["N", 0.1667, 0.6667, 0.2187], ["N", 0.3333, 1.0, 0.2187], ["N", 0.1667, 0.1667, 0.2187], ["N", 0.3333, 0.5, 0.2187], ["N", 0.5, 0.8333, 0.2187], ["N", 0.5, 0.3333, 0.2187], ["N", 0.6667, 0.6667, 0.2187], ["N", 0.8333, 1.0, 0.2187], ["N", 0.6667, 0.1667, 0.2187], ["N", 0.8333, 0.5, 0.2187], ["N", 0.0, 0.8333, 0.2187], ["N", 1.0, 0.3333, 0.2187], ["H", 0.3333, 1.0, 0.2389], ["H", 0.1667, 0.1667, 0.2389], ["H", 0.3333, 0.5, 0.2389], ["H", 0.5, 0.8333, 0.2389], ["H", 0.6667, 0.6667, 0.2389], ["H", 0.6667, 0.1667, 0.2389], ["H", 0.8333, 0.5, 0.2389], ["H", 0.0, 0.8333, 0.2389], ["H", 1.0, 0.3333, 0.2389], ["O", 0.824, 0.7962, 0.6989], ["O", 0.501, 0.8912, 0.8153], ["Nb", 0.5527, 0.7247, 0.6302], ["O", 0.1665, 0.2077, 0.9005], ["Nb", 0.252, 0.1006, 0.9011], ["O", 0.8678, 0.5484, 0.6353], ["O", 0.9972, 0.4426, 0.7002], ["Ga", 0.6059, 0.4831, 0.7649], ["O", 0.5914, 0.7658, 0.6665], ["O", 0.61, 0.4597, 0.8013], ["Nb", 0.4953, 0.1554, 0.9401], ["O", 0.1797, 0.7092, 0.6298], ["O", 0.5089, 0.839, 0.9159], ["O", 0.035, 0.5446, 0.593], ["Nb", 0.0904, 0.3295, 0.889], ["O", 0.5693, 0.0035, 0.7369], ["O", 0.5841, 0.3929, 0.6464], ["O", 0.4139, 0.7253, 0.8662], ["O", 0.9501, 0.4614, 0.9624], ["Ga", 0.5315, 0.8248, 0.7457], ["Nb", 0.655, 0.3201, 0.8041], ["O", 0.6507, 0.144, 0.787], ["O", 0.6641, 0.835, 0.9645], ["O", 0.2012, 0.6747, 0.8289], ["Nb", 0.9865, 0.7869, 0.6964], ["O", 0.2908, 0.9791, 0.8164], ["Ga", 0.3832, 0.4775, 0.7187], ["O", 0.8289, 0.1659, 0.9646], ["O", 0.1247, 0.985, 0.6929], ["Nb", 0.6719, 0.497, 0.6146], ["O", 0.1603, 0.837, 0.965], ["O", 0.0214, 0.0003, 0.9656], ["O", 0.2544, 0.3096, 0.7006], ["O", 0.0319, 0.7563, 0.7292], ["Nb", 0.185, 0.5298, 0.6149], ["O", 0.6617, 0.2997, 0.9635], ["O", 0.8706, 0.2728, 0.75], ["Nb", 0.0221, 0.8546, 0.9487], ["O", 0.8895, 0.1755, 0.8026], ["O", 0.433, 0.4647, 0.7565], ["Nb", 0.6343, 0.3803, 0.6819], ["O", 0.7597, 0.3216, 0.6674], ["O", 0.4229, 0.2415, 0.9164], ["O", 0.3983, 0.5782, 0.8102], ["Nb", 0.3172, 0.4951, 0.9475], ["O", 0.3135, 0.1657, 0.592], ["Ga", 0.9485, 0.1046, 0.8307], ["O", 0.3741, 0.1568, 0.966], ["O", 0.3206, 0.7011, 0.592], ["Nb", 0.0111, 0.7064, 0.6171], ["O", 0.653, 0.2765, 0.715], ["Nb", 0.2514, 0.1687, 0.6806], ["O", 0.1305, 0.4842, 0.8682], ["Nb", 0.3958, 0.8604, 0.892], ["O", 0.8474, 0.4098, 0.8077], ["O", 0.2819, 0.0857, 0.8664], ["O", 0.165, 0.3866, 0.5927], ["Nb", 0.8325, 0.2978, 0.943], ["O", 0.6863, 0.3646, 0.5928], ["O", 0.7993, 0.5459, 0.6889], ["Ga", 0.9445, 0.6563, 0.7597], ["O", 0.8622, 0.6989, 0.9621], ["O", 0.4767, 0.9915, 0.8658], ["O", 0.5343, 0.497, 0.5927], ["Nb", 0.67, 0.1941, 0.7445], ["O", 0.766, 0.9553, 0.8294], ["O", 0.1647, 0.8621, 0.5916], ["O", 0.3117, 0.0027, 0.6338], ["O", 0.6679, 0.2036, 0.9211], ["Nb", 0.9408, 0.4821, 0.6682], ["O", 0.6708, 0.8866, 0.7723], ["Nb", 0.381, 0.714, 0.8303], ["O", 0.1966, 0.7436, 0.8913], ["O", 0.3696, 0.9934, 0.9157], ["O", 0.3535, 0.6734, 0.9627], ["O", 0.2681, 0.4685, 0.9124], ["O", 0.9591, 0.3105, 0.914], ["O", 0.5415, 0.4982, 0.6992], ["O", 0.0474, 0.6876, 0.6751], ["Ga", 0.6351, 0.6954, 0.6947], ["O", 0.4891, 0.8692, 0.6354], ["Ga", 0.9479, 0.3534, 0.7863], ["O", 0.8506, 0.6601, 0.5922], ["Ga", 0.5247, 0.851, 0.9514], ["O", 0.0519, 0.0246, 0.8216], ["O", 0.4309, 0.2114, 0.6849], ["Nb", 0.0966, 0.8855, 0.8172], ["O", 0.1965, 0.1712, 0.6452], ["O", 0.0018, 0.2045, 0.8613], ["O", 0.6813, 0.6596, 0.6323], ["O", 0.3636, 0.5734, 0.6312], ["Ga", 0.0424, 0.444, 0.7339], ["Nb", 0.3607, 0.8852, 0.6159], ["O", 0.479, 0.0052, 0.59], ["O", 0.5973, 0.3024, 0.7642], ["Nb", 0.1767, 0.0486, 0.6156], ["Nb", 0.3129, 0.5292, 0.7746], ["O", 0.008, 0.5291, 0.762], ["O", 0.029, 0.0263, 0.5935], ["O", 0.7672, 0.6088, 0.7519], ["O", 0.4654, 0.4839, 0.962], ["O", 0.0889, 0.9291, 0.9141], ["O", 0.0284, 0.861, 0.6339], ["O", 0.021, 0.7831, 0.7872], ["O", 0.1666, 0.36, 0.9653], ["O", 0.2229, 0.4725, 0.7371], ["O", 0.0575, 0.4476, 0.6449], ["Nb", 0.6876, 0.9965, 0.8008], ["Nb", 0.0695, 0.6266, 0.8647], ["O", 0.0352, 0.7663, 0.8465], ["O", 0.513, 0.6936, 0.7215], ["O", 0.4992, 0.995, 0.9634], ["O", 0.3714, 0.7128, 0.7667], ["O", 0.5614, 0.231, 0.8343], ["Ga", 0.4073, 0.0726, 0.8437], ["O", 0.6285, 0.8108, 0.5959], ["O", 0.1375, 0.4148, 0.788], ["O", 0.9085, 0.5288, 0.8791]]}, "structure_after_r2scan": {"lattice_angstrom": [[9.567, 5.524, 0.0], [-9.567, 5.524, 0.0], [0.0, 0.0, 50.426]], "sites_fractional": [["Ga", 0.0028, 0.5076, 0.5571], ["Ga", 0.1685, 0.8382, 0.5554], ["Ga", 0.0039, 0.0036, 0.5576], ["Ga", 0.1696, 0.3392, 0.557], ["Ga", 0.3351, 0.6738, 0.5561], ["Ga", 0.3344, 0.1691, 0.5562], ["Ga", 0.504, 0.501, 0.5573], ["Ga", 0.6607, 0.8291, 0.5601], ["Ga", 0.498, 0.0008, 0.5547], ["Ga", 0.6694, 0.3381, 0.5568], ["Ga", 0.8363, 0.6688, 0.556], ["Ga", 0.8339, 0.1684, 0.5508], ["N", 0.168, 0.6712, 0.5427], ["N", 0.3332, 0.0039, 0.5424], ["N", 0.167, 0.1727, 0.5439], ["N", 0.338, 0.5052, 0.5446], ["N", 0.5036, 0.8363, 0.5433], ["N", 0.5011, 0.3339, 0.5436], ["N", 0.6691, 0.6698, 0.5444], ["N", 0.8316, 0.9983, 0.5457], ["N", 0.6675, 0.1698, 0.5437], ["N", 0.8361, 0.502, 0.5431], ["N", 0.0003, 0.8375, 0.5434], ["N", 0.0007, 0.3374, 0.544], ["Ga", 0.167, 0.6676, 0.5048], ["Ga", 0.3326, 0.0004, 0.5045], ["Ga", 0.1669, 0.1676, 0.5054], ["Ga", 0.3348, 0.5011, 0.5056], ["Ga", 0.5007, 0.8331, 0.5052], ["Ga", 0.4999, 0.3335, 0.5052], ["Ga", 0.6669, 0.6671, 0.5057], ["Ga", 0.8326, 0.997, 0.5054], ["Ga", 0.6653, 0.1674, 0.5045], ["Ga", 0.834, 0.5005, 0.505], ["Ga", 1.0, 0.8335, 0.5051], ["Ga", 0.0019, 0.3359, 0.5047], ["N", 0.0, 0.5, 0.4922], ["N", 0.1667, 0.8333, 0.4922], ["N", 0.0, 0.0, 0.4922], ["N", 0.1667, 0.3333, 0.4922], ["N", 0.3333, 0.6667, 0.4922], ["N", 0.3333, 0.1667, 0.4922], ["N", 0.5, 0.5, 0.4922], ["N", 0.6667, 0.8333, 0.4922], ["N", 0.5, 0.0, 0.4922], ["N", 0.6667, 0.3333, 0.4922], ["N", 0.8333, 0.6667, 0.4922], ["N", 0.8333, 0.1667, 0.4922], ["Ga", 0.0, 0.5, 0.4534], ["Ga", 0.1667, 0.8333, 0.4534], ["Ga", 0.0, 0.0, 0.4534], ["Ga", 0.1667, 0.3333, 0.4534], ["Ga", 0.3333, 0.6667, 0.4534], ["Ga", 0.3333, 0.1667, 0.4534], ["Ga", 0.5, 0.5, 0.4534], ["Ga", 0.6667, 0.8333, 0.4534], ["Ga", 0.5, 0.0, 0.4534], ["Ga", 0.6667, 0.3333, 0.4534], ["Ga", 0.8333, 0.6667, 0.4534], ["Ga", 0.8333, 0.1667, 0.4534], ["N", 0.1667, 0.6667, 0.4407], ["N", 0.3333, 1.0, 0.4407], ["N", 0.1667, 0.1667, 0.4407], ["N", 0.3333, 0.5, 0.4407], ["N", 0.5, 0.8333, 0.4407], ["N", 0.5, 0.3333, 0.4407], ["N", 0.6667, 0.6667, 0.4407], ["N", 0.8333, 1.0, 0.4407], ["N", 0.6667, 0.1667, 0.4407], ["N", 0.8333, 0.5, 0.4407], ["N", 0.0, 0.8333, 0.4407], ["N", 1.0, 0.3333, 0.4407], ["Ga", 0.1667, 0.6667, 0.4019], ["Ga", 0.3333, 1.0, 0.4019], ["Ga", 0.1667, 0.1667, 0.4019], ["Ga", 0.3333, 0.5, 0.4019], ["Ga", 0.5, 0.8333, 0.4019], ["Ga", 0.5, 0.3333, 0.4019], ["Ga", 0.6667, 0.6667, 0.4019], ["Ga", 0.8333, 1.0, 0.4019], ["Ga", 0.6667, 0.1667, 0.4019], ["Ga", 0.8333, 0.5, 0.4019], ["Ga", 0.0, 0.8333, 0.4019], ["Ga", 1.0, 0.3333, 0.4019], ["N", 0.0, 0.5, 0.3892], ["N", 0.1667, 0.8333, 0.3892], ["N", 0.0, 0.0, 0.3892], ["N", 0.1667, 0.3333, 0.3892], ["N", 0.3333, 0.6667, 0.3892], ["N", 0.3333, 0.1667, 0.3892], ["N", 0.5, 0.5, 0.3892], ["N", 0.6667, 0.8333, 0.3892], ["N", 0.5, 0.0, 0.3892], ["N", 0.6667, 0.3333, 0.3892], ["N", 0.8333, 0.6667, 0.3892], ["N", 0.8333, 0.1667, 0.3892], ["Ga", 0.0, 0.5, 0.3504], ["Ga", 0.1667, 0.8333, 0.3504], ["Ga", 0.0, 0.0, 0.3504], ["Ga", 0.1667, 0.3333, 0.3504], ["Ga", 0.3333, 0.6667, 0.3504], ["Ga", 0.3333, 0.1667, 0.3504], ["Ga", 0.5, 0.5, 0.3504], ["Ga", 0.6667, 0.8333, 0.3504], ["Ga", 0.5, 0.0, 0.3504], ["Ga", 0.6667, 0.3333, 0.3504], ["Ga", 0.8333, 0.6667, 0.3504], ["Ga", 0.8333, 0.1667, 0.3504], ["N", 0.1667, 0.6667, 0.3377], ["N", 0.3333, 1.0, 0.3377], ["N", 0.1667, 0.1667, 0.3377], ["N", 0.3333, 0.5, 0.3377], ["N", 0.5, 0.8333, 0.3377], ["N", 0.5, 0.3333, 0.3377], ["N", 0.6667, 0.6667, 0.3377], ["N", 0.8333, 1.0, 0.3377], ["N", 0.6667, 0.1667, 0.3377], ["N", 0.8333, 0.5, 0.3377], ["N", 0.0, 0.8333, 0.3377], ["N", 1.0, 0.3333, 0.3377], ["H", 0.3333, 1.0, 0.3175], ["H", 0.1667, 0.1667, 0.3175], ["H", 0.3333, 0.5, 0.3175], ["H", 0.5, 0.8333, 0.3175], ["H", 0.6667, 0.6667, 0.3175], ["H", 0.6667, 0.1667, 0.3175], ["H", 0.8333, 0.5, 0.3175], ["H", 0.0, 0.8333, 0.3175], ["H", 1.0, 0.3333, 0.3175], ["Ga", 0.9928, 0.4928, 0.9982], ["Ga", 0.1674, 0.8312, 0.0017], ["Ga", 0.0016, 0.9999, 0.0017], ["Ga", 0.164, 0.3311, 0.0021], ["Ga", 0.3334, 0.6655, 0.001], ["Ga", 0.3367, 0.1643, 0.0002], ["Ga", 0.499, 0.4969, 0.9989], ["Ga", 0.6681, 0.831, 0.9999], ["Ga", 0.4989, 0.9987, 0.0004], ["Ga", 0.6647, 0.3289, 0.999], ["Ga", 0.8331, 0.6654, 0.9987], ["Ga", 0.8312, 0.1614, 0.0015], ["N", 0.1623, 0.6594, 0.0116], ["N", 0.3331, 0.9966, 0.0136], ["N", 0.1705, 0.167, 0.0127], ["N", 0.3338, 0.4992, 0.013], ["N", 0.4992, 0.8319, 0.0129], ["N", 0.5015, 0.3334, 0.0124], ["N", 0.666, 0.6623, 0.0119], ["N", 0.8344, 0.9975, 0.0133], ["N", 0.6653, 0.1637, 0.0131], ["N", 0.8304, 0.498, 0.0117], ["N", 0.9992, 0.8307, 0.0134], ["N", 0.997, 0.3308, 0.0131], ["Ga", 0.1656, 0.6649, 0.0511], ["Ga", 0.3337, 0.9998, 0.0519], ["Ga", 0.1677, 0.1667, 0.0516], ["Ga", 0.3343, 0.5003, 0.0516], ["Ga", 0.5002, 0.8336, 0.0515], ["Ga", 0.5008, 0.334, 0.0511], ["Ga", 0.6667, 0.6657, 0.0509], ["Ga", 0.8332, 0.9995, 0.0518], ["Ga", 0.6661, 0.1665, 0.0516], ["Ga", 0.8327, 0.4999, 0.0507], ["Ga", 0.9992, 0.8323, 0.0517], ["Ga", 0.9993, 0.3336, 0.0517], ["N", 0.0, 0.5, 0.0642], ["N", 0.1667, 0.8333, 0.0642], ["N", 0.0, 0.0, 0.0642], ["N", 0.1667, 0.3333, 0.0642], ["N", 0.3333, 0.6667, 0.0642], ["N", 0.3333, 0.1667, 0.0642], ["N", 0.5, 0.5, 0.0642], ["N", 0.6667, 0.8333, 0.0642], ["N", 0.5, 0.0, 0.0642], ["N", 0.6667, 0.3333, 0.0642], ["N", 0.8333, 0.6667, 0.0642], ["N", 0.8333, 0.1667, 0.0642], ["Ga", 0.0, 0.5, 0.103], ["Ga", 0.1667, 0.8333, 0.103], ["Ga", 0.0, 0.0, 0.103], ["Ga", 0.1667, 0.3333, 0.103], ["Ga", 0.3333, 0.6667, 0.103], ["Ga", 0.3333, 0.1667, 0.103], ["Ga", 0.5, 0.5, 0.103], ["Ga", 0.6667, 0.8333, 0.103], ["Ga", 0.5, 0.0, 0.103], ["Ga", 0.6667, 0.3333, 0.103], ["Ga", 0.8333, 0.6667, 0.103], ["Ga", 0.8333, 0.1667, 0.103], ["N", 0.1667, 0.6667, 0.1157], ["N", 0.3333, 1.0, 0.1157], ["N", 0.1667, 0.1667, 0.1157], ["N", 0.3333, 0.5, 0.1157], ["N", 0.5, 0.8333, 0.1157], ["N", 0.5, 0.3333, 0.1157], ["N", 0.6667, 0.6667, 0.1157], ["N", 0.8333, 1.0, 0.1157], ["N", 0.6667, 0.1667, 0.1157], ["N", 0.8333, 0.5, 0.1157], ["N", 0.0, 0.8333, 0.1157], ["N", 1.0, 0.3333, 0.1157], ["Ga", 0.1667, 0.6667, 0.1545], ["Ga", 0.3333, 1.0, 0.1545], ["Ga", 0.1667, 0.1667, 0.1545], ["Ga", 0.3333, 0.5, 0.1545], ["Ga", 0.5, 0.8333, 0.1545], ["Ga", 0.5, 0.3333, 0.1545], ["Ga", 0.6667, 0.6667, 0.1545], ["Ga", 0.8333, 1.0, 0.1545], ["Ga", 0.6667, 0.1667, 0.1545], ["Ga", 0.8333, 0.5, 0.1545], ["Ga", 0.0, 0.8333, 0.1545], ["Ga", 1.0, 0.3333, 0.1545], ["N", 0.0, 0.5, 0.1672], ["N", 0.1667, 0.8333, 0.1672], ["N", 0.0, 0.0, 0.1672], ["N", 0.1667, 0.3333, 0.1672], ["N", 0.3333, 0.6667, 0.1672], ["N", 0.3333, 0.1667, 0.1672], ["N", 0.5, 0.5, 0.1672], ["N", 0.6667, 0.8333, 0.1672], ["N", 0.5, 0.0, 0.1672], ["N", 0.6667, 0.3333, 0.1672], ["N", 0.8333, 0.6667, 0.1672], ["N", 0.8333, 0.1667, 0.1672], ["Ga", 0.0, 0.5, 0.206], ["Ga", 0.1667, 0.8333, 0.206], ["Ga", 0.0, 0.0, 0.206], ["Ga", 0.1667, 0.3333, 0.206], ["Ga", 0.3333, 0.6667, 0.206], ["Ga", 0.3333, 0.1667, 0.206], ["Ga", 0.5, 0.5, 0.206], ["Ga", 0.6667, 0.8333, 0.206], ["Ga", 0.5, 0.0, 0.206], ["Ga", 0.6667, 0.3333, 0.206], ["Ga", 0.8333, 0.6667, 0.206], ["Ga", 0.8333, 0.1667, 0.206], ["N", 0.1667, 0.6667, 0.2187], ["N", 0.3333, 1.0, 0.2187], ["N", 0.1667, 0.1667, 0.2187], ["N", 0.3333, 0.5, 0.2187], ["N", 0.5, 0.8333, 0.2187], ["N", 0.5, 0.3333, 0.2187], ["N", 0.6667, 0.6667, 0.2187], ["N", 0.8333, 1.0, 0.2187], ["N", 0.6667, 0.1667, 0.2187], ["N", 0.8333, 0.5, 0.2187], ["N", 0.0, 0.8333, 0.2187], ["N", 1.0, 0.3333, 0.2187], ["H", 0.3333, 1.0, 0.2389], ["H", 0.1667, 0.1667, 0.2389], ["H", 0.3333, 0.5, 0.2389], ["H", 0.5, 0.8333, 0.2389], ["H", 0.6667, 0.6667, 0.2389], ["H", 0.6667, 0.1667, 0.2389], ["H", 0.8333, 0.5, 0.2389], ["H", 0.0, 0.8333, 0.2389], ["H", 1.0, 0.3333, 0.2389], ["O", 0.8197, 0.7729, 0.6985], ["O", 0.4917, 0.8657, 0.8151], ["Nb", 0.5524, 0.7149, 0.6299], ["O", 0.166, 0.1928, 0.8987], ["Nb", 0.2491, 0.083, 0.9001], ["O", 0.8659, 0.536, 0.6351], ["O", 0.9909, 0.4163, 0.6997], ["Ga", 0.6009, 0.4556, 0.7643], ["O", 0.5824, 0.7415, 0.6667], ["O", 0.6061, 0.4319, 0.8006], ["Nb", 0.4934, 0.1443, 0.9395], ["O", 0.1822, 0.7009, 0.6299], ["O", 0.5005, 0.8189, 0.9158], ["O", 0.0353, 0.5395, 0.5928], ["Nb", 0.0836, 0.309, 0.8887], ["O", 0.5656, 0.9775, 0.7365], ["O", 0.5815, 0.383, 0.6461], ["O", 0.4036, 0.7045, 0.8658], ["O", 0.9489, 0.4538, 0.9624], ["Ga", 0.5252, 0.7987, 0.7456], ["Nb", 0.6504, 0.2916, 0.8033], ["O", 0.644, 0.1158, 0.7865], ["O", 0.6615, 0.8298, 0.9644], ["O", 0.1909, 0.6463, 0.8276], ["Nb", 0.9828, 0.7649, 0.6965], ["O", 0.2815, 0.9554, 0.8153], ["Ga", 0.3798, 0.4533, 0.7185], ["O", 0.8273, 0.1587, 0.9646], ["O", 0.1228, 0.9614, 0.6928], ["Nb", 0.6715, 0.4901, 0.6147], ["O", 0.1594, 0.8343, 0.965], ["O", 0.0208, 0.997, 0.9652], ["O", 0.2518, 0.2832, 0.7013], ["O", 0.0274, 0.7314, 0.729], ["Nb", 0.186, 0.5223, 0.6148], ["O", 0.6605, 0.2938, 0.9629], ["O", 0.8669, 0.2464, 0.7496], ["Nb", 0.0196, 0.8492, 0.9488], ["O", 0.8822, 0.1473, 0.8026], ["O", 0.4275, 0.4374, 0.7563], ["Nb", 0.6295, 0.3573, 0.6808], ["O", 0.7546, 0.3022, 0.6656], ["O", 0.4197, 0.2256, 0.9152], ["O", 0.3891, 0.5516, 0.8102], ["Nb", 0.3141, 0.4868, 0.9475], ["O", 0.3123, 0.1557, 0.5922], ["Ga", 0.9363, 0.0782, 0.8315], ["O", 0.3741, 0.1513, 0.9654], ["O", 0.3207, 0.6945, 0.5918], ["Nb", 0.0099, 0.6933, 0.6171], ["O", 0.6543, 0.2511, 0.7141], ["Nb", 0.2486, 0.1447, 0.6807], ["O", 0.1368, 0.4632, 0.8673], ["Nb", 0.3845, 0.8372, 0.892], ["O", 0.8424, 0.3812, 0.8069], ["O", 0.2756, 0.0645, 0.8654], ["O", 0.1642, 0.3802, 0.5923], ["Nb", 0.832, 0.2905, 0.9429], ["O", 0.6856, 0.3593, 0.5925], ["O", 0.7963, 0.5227, 0.6888], ["Ga", 0.9397, 0.6316, 0.7594], ["O", 0.86, 0.6929, 0.962], ["O", 0.4628, 0.9661, 0.8655], ["O", 0.5341, 0.493, 0.5929], ["Nb", 0.6661, 0.1682, 0.7436], ["O", 0.7549, 0.9278, 0.8297], ["O", 0.1655, 0.8543, 0.5918], ["O", 0.3116, 0.9917, 0.6341], ["O", 0.6657, 0.1937, 0.921], ["Nb", 0.9366, 0.4633, 0.6683], ["O", 0.6635, 0.8581, 0.7724], ["Nb", 0.3724, 0.6884, 0.8298], ["O", 0.1865, 0.7177, 0.8921], ["O", 0.3639, 0.9774, 0.9154], ["O", 0.3497, 0.6665, 0.9629], ["O", 0.2634, 0.4525, 0.913], ["O", 0.9566, 0.2999, 0.9142], ["O", 0.5379, 0.4746, 0.6988], ["O", 0.0447, 0.6675, 0.6748], ["Ga", 0.6311, 0.6716, 0.6943], ["O", 0.4928, 0.86, 0.6354], ["Ga", 0.9425, 0.3251, 0.7856], ["O", 0.8525, 0.6538, 0.5921], ["Ga", 0.5196, 0.8406, 0.9511], ["O", 0.0404, 0.9987, 0.8223], ["O", 0.4302, 0.189, 0.6839], ["Nb", 0.0874, 0.8616, 0.8172], ["O", 0.1927, 0.1528, 0.6458], ["O", 0.9848, 0.1805, 0.8621], ["O", 0.686, 0.6539, 0.6322], ["O", 0.3631, 0.563, 0.6304], ["Ga", 0.0362, 0.4181, 0.7334], ["Nb", 0.3626, 0.8759, 0.6162], ["O", 0.4777, 0.9954, 0.59], ["O", 0.5929, 0.2754, 0.7634], ["Nb", 0.1747, 0.0348, 0.6154], ["Nb", 0.307, 0.5011, 0.7741], ["O", 0.0027, 0.5039, 0.7615], ["O", 0.0275, 0.0151, 0.5935], ["O", 0.7623, 0.5823, 0.7514], ["O", 0.4642, 0.4784, 0.9622], ["O", 0.0848, 0.9158, 0.914], ["O", 0.0284, 0.8483, 0.6341], ["O", 0.011, 0.7564, 0.7875], ["O", 0.1638, 0.353, 0.9655], ["O", 0.2179, 0.4485, 0.7367], ["O", 0.0554, 0.4376, 0.644], ["Nb", 0.68, 0.9696, 0.8005], ["Nb", 0.0705, 0.6037, 0.8633], ["O", 0.0352, 0.7463, 0.8469], ["O", 0.5083, 0.6677, 0.7213], ["O", 0.4965, 0.9864, 0.9631], ["O", 0.3667, 0.6855, 0.7666], ["O", 0.5563, 0.2034, 0.8337], ["Ga", 0.3988, 0.0481, 0.8425], ["O", 0.6271, 0.8008, 0.5955], ["O", 0.1314, 0.3844, 0.7873], ["O", 0.9049, 0.4928, 0.8744]]}, "definitions": "The barrier for holes is the channel's valence edge less the insulator's, and that for electrons is the insulator's conduction edge less the channel's. By our own rule, the glass's valence edge passes over one filled level for every 20 anions, which in oxides usually puts it 0.2 to 0.7 eV under the highest, and with nitrogen can put it further. Its conduction edge passes over up to as many empty levels that are spread over fewer than ten atoms.", "run_times": ["r²SCAN and HSE06 on the channel's crystal (4 atoms): 11 s on 16 vCPUs (Intel Xeon).", "melt, quench and vibrations of the glass with PET-MAD, 6 runs (96 atoms): 2,056 to 3,158 s each on 4 vCPUs (AMD EPYC).", "r²SCAN relaxation of the glass in the DFT code, 6 runs (96 atoms): 209 to 588 s each on 16 vCPUs (AMD EPYC, Intel Xeon).", "levels of the glass in the DFT code, once with HSE06 and twice with dielectric-dependent PBE0, 6 runs (96 atoms): 271 to 577 s each on 16 vCPUs (AMD EPYC, Intel Xeon).", "melt and quench of the insulator on the channel with PET-MAD, 10 runs (286 atoms): 802 to 1,728 s each on 16 vCPUs (AMD EPYC, Intel Xeon).", "r²SCAN relaxation of the stack in the DFT code, 10 runs (376 atoms): 570 to 1,506 s each on 16 vCPUs (Intel Xeon)."]}